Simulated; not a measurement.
{"formula": "Ca2Ag2Au", "space_group": "C2/m", "property": "Mössbauer parameters", "of": {"nucleus": "197Au"}, "method": {"name": "r²SCAN", "program": "dft", "known_error": "Those of linear gold(I) were 11 to 38% too small, and those of square-planar gold(III) up to 1.9 mm/s off, most of all where the measured one is near zero."}, "notes": ["Spin–orbit coupling is left out, which can move the gradients at and beside Au. In our tests it moved some heavy elements' by next to nothing, and Bi's in Bi₂Se₃ by over half.", "The line was fitted to shifts from −1.47 to +2.45 mm/s, so one outside that range may be further off."], "structure": {"cell": {"a": 10.727, "b": 4.2, "c": 11.587, "beta": 111.38}, "sites": [["Ca", "4i", -0.0003, 0, 0.3334], ["Ca", "4i", 0.1879, 0, 0.1165], ["Ag", "4i", 0.3552, 0, 0.4569], ["Ag", "4i", 0.4683, 0, 0.1066], ["Au", "4i", 0.2968, 0, 0.6836]], "relaxed_in": "r²SCAN", "starting_structure": "a calculated one from the Alexandria database"}, "values": {"sites": {"Au": {"isomer_shift_mm_per_s": null, "quadrupole_splitting_mm_per_s": -1.71, "Vzz_1e21_V_per_m2": -14.7, "asymmetry": 0.78, "Vzz_axis": "towards a neighbouring Ag"}}}, "ground_state": {"method": "r²SCAN", "program": "dft", "energy_above_hull_meV_per_atom": 46, "magnetic_order": "none"}, "notes_on_the_results": {"notes": ["The parameters are for atoms at rest. Velocities are for the γ ray of 77.3 keV. The splitting has the sign of eQVzz, for the ground level's tabulated quadrupole moment Q of +547 mb (Stone, IAEA, INDC(NDS)-0833, 2021).", "At Au the isomer shift comes out as +5.94 mm/s.", "By Löwdin's projections in the DFT code, Au's d orbitals hold 9.74 electrons, and dxy + dx²−y² − (dxz + dyz)/2 − dz² is 0.00, with z along the axis of Vzz. These counts move charge from anions to cations, so they compare only between sites with like neighbours, and to about 0.03 electron. A positive imbalance makes Vzz more positive, but uneven p orbitals, which aren't counted, often outweigh it.", "The isomer shift is against a source in Pt, from the density at the nucleus by a straight line that is fitted to the measured shifts of 12 sites. It misses those by nearly a fifth of their range, so the shift isn't given as a value."]}, "run_times": {"this_property": ["r²SCAN single point with electric field gradients (10 atoms, 1,800 k-points): 2.2 min on 16 vCPUs (Intel Xeon).", "r²SCAN single point with electric field gradients on a coarser k-mesh as a check (10 atoms, 800 k-points): 2.1 min on 4 vCPUs (Intel Xeon).", "r²SCAN single point (10 atoms, 400 k-points): 19 s on 16 vCPUs (AMD EPYC).", "Together these used 49 vCPU-minutes."]}}